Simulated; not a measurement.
{"formula": "Mn2Pd6B", "space_group": "P4/mmm", "property": "optical response and colour of a metal", "method": {"name": "r²SCAN", "program": "dft", "known_error": "In our tests on 21 metals, its reflectance near 633 nm missed the measured one by 4 percentage points in the median, but by 19 to 28 in copper, TiN and AuAl₂, and in an earlier test by 38 in VN."}, "notes": ["The spectrum is that of independent particles, without local fields or spin–orbit coupling. The free electrons' damping isn't calculated, but taken as 0.1 eV. The transitions between bands are smeared by 0.1 eV, and their lifetimes, which would smooth peaks and dips, are left out.", "A reflectance is a flat surface's at normal incidence, and the colour is that of its mirror reflection in daylight. They and ε are means over polarisations. The film is free-standing and has that mean ε, and the sunlight is AM1.5G. The sphere is far smaller than the wavelength, and a value for a range is a mean over photon energy.", "These are the figures of the magnetic order that is given, and can change much with that order. The plasma energy and colour can be far off if the moments are false.", "The lowest plasmon is taken as the first energy at which ε₁ rises through zero with an ε₂ under 2, or under 5 if that zero is sharp.", "The remaining notes are on the crystal's structure and ground state.", "r²SCAN can give a metal moments that are too large, or that the real one lacks, and can choose the wrong order."], "structure": {"cell": {"a": 4.127, "c": 7.638}, "sites": [["Mn", "2g", 0, 0, 0.2659], ["Pd", "2e", 0, 0.5, 0.5], ["Pd", "2f", 0, 0.5, 0], ["Pd", "2h", 0.5, 0.5, 0.2636], ["B", "1c", 0.5, 0.5, 0]], "relaxed_in": "r²SCAN", "starting_structure": "a calculated one, made by putting other elements into a structure from the Materials Project or the Crystallography Open Database and relaxing it with the learned potential PET-OMat"}, "values": {"unscreened_plasma_energy_of_free_electrons_eV": 3.95, "least_unscreened_plasma_energy_over_polarisations_eV": 3.72, "polarisation_of_plasmon_and_onset": "along c", "lowest_plasmon_eV": null, "interband_onset_eV": null, "reflectance_percent": {"450 nm": 58, "550 nm": 65, "633 nm": 65, "650 nm": 65}, "permittivity_at_633_nm": {"ε1": -8.2, "ε2": 29}, "interband_ε2": {"0.5 eV": 45, "0.75 eV": 34, "1 eV": 28, "1.25 eV": 30, "1.5 eV": 40, "2 eV": 28, "3 eV": 9.5, "5 eV": 5.8}, "plasmonic_quality_−ε1/ε2_at_633_nm": 0.28, "colour_CIELAB": {"L*": 84, "a*": -2, "b*": 6, "C*": 6}, "sunlight_absorbed_by_an_opaque_piece_percent": 39, "daylight_through_a_10_nm_film_percent": 19, "width_of_hyperbolic_range_eV": 0.0, "absorption_of_a_small_sphere_in_water_um2_per_um3": {"400 to 700 nm": 17, "700 to 1350 nm": 3.6}, "mean_interband_ε2_from_800_to_2500_nm": 34}, "ground_state": {"method": "r²SCAN", "program": "dft", "energy_above_hull_meV_per_atom": 66, "magnetic_order": "ferromagnetic"}, "notes_on_the_results": {"notes": ["The free electrons' plasma energy is 3.95 eV (3.7 across c and 4.4 along c). The plasmon is given for light polarised along c, where the crystal conducts best. That polarisation's ε₁ first rises through zero at 0.95 eV, but with an ε₂ of 26 that is too damped to count as a plasmon. That polarisation has no plasmon up to 24 eV.", "Up to 8 eV, the mean ε₂ of the transitions between bands has a local peak of 42 at 1.6 eV. For light polarised along c, the ε₂ of the transitions between bands is already over 1 at 0.3 eV, the lowest energy that is looked at, so no onset is given.", "The absorption of a small sphere of it in water has no strong, clear peak between 0.5 and 5 eV, but rises to 83 μm² per μm³ by 5 eV. The sphere's plasmon needs ε₁ near −3.5 and a small ε₂.", "From 7.56 eV to 8 eV, the highest that is looked at, ε₁ is negative for one polarisation and positive for another, and that is the widest of several such stretches. But to count as hyperbolic it has to be larger in size than ε₂ in both, and no such range is 0.05 eV wide. Within that stretch it comes nearest at 7.80 eV, where ε is 0.44 + 3.1i across c and −0.91 + 3.3i along c.", "The remaining notes are on the crystal's structure and ground state.", "The crystal lies 66 meV per atom above another structure of this formula, one from Alexandria in space group Fm-3m."]}, "run_times": {"this_property": ["r²SCAN single point with independent-particle optics (9 atoms, 784 k-points, 196-point k-mesh for the optics, 158 bands, k·p interpolation between the k-points, spin-polarised): 5.6 min on 4 vCPUs (Intel Xeon)."]}}